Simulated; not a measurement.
{"material": "amorphous SiO₂/largely crystalline HfO₂ with an oxide layer of Bi", "family": "dipole layers between amorphous silica and largely crystalline hafnia", "design": {"dopant": "Bi", "codopant": null, "share": 50}, "added_cations_1e14_per_cm2": {"Bi": 7.26}, "method": "Learned potentials made this structure. NEP89 quenched the two films, and PET-MAD relaxed them, and then, with every mass set to 25 u, melted the middle of the stack at 5000 K, held it at 3200 K for 4.5 ps, cooled it to 1400 K in 9 ps and then to 100 K, and relaxed it. r²SCAN at 500 eV (PAW, Γ point, dipole correction) then relaxed it for up to 12 steps, towards 0.12 eV/Å. Atoms tagged 0 stayed where the potentials put them, and those tagged 2 moved as one body. The undoped stacks' and crystalline oxides' values were calculated beforehand in the DFT code, with the same PAW files. A threshold shift is the vacuum step of a blank, which is the same stack with a layer of HfO₂, less this stack's.", "check_against_measurements": "This method missed its check: for six elements, differences between mean shifts were 0.32 V off, where 0.25 was allowed and predicting no change gives 0.44. That supports a large change's direction, and not its size. The other quantities are unchecked. No measured shift was compared for Bi.", "limits": "There is no silicon channel, gate metal or fixed charge, and the layer was put at the interface by hand. The potentials have no explicit long-range electrostatics. PET-MAD's energies favour large dipoles more than r²SCAN's do, so it probably exaggerates differences between layers. The slab's free faces can set its gap. The melt's height is fixed by an assumed volume for each oxide, which the added thickness mostly repeats.", "note": "This is one small glass. Its step scatters from glass to glass by 0.6 to 1.2 V, depending on the layer, so only the mean of many is a prediction. A state's shares are as the DFT code divides it among the atoms, and another division would give other shares.", "zero_of_the_shifts": "The blank only adds HfO₂ to HfO₂, which should shift nothing, yet its vacuum step lies 0.26 ± 0.05 V from that of the stack with no layer, for an unknown cause. So the zero of these shifts is unsure by about that much, and those from the blank were mostly more negative than the measured ones.", "threshold_shift_of_all_cells_V": {"mean": -0.673, "standard_error": 0.064, "cells": 128, "mean_from_the_stack_with_no_layer": -0.408}, "r2SCAN": {"vacuum_step_hafnia_less_silica_eV": -0.877, "slab_gap_eV": 3.27, "highest_filled_state_shares": {"Si": 0.0, "O": 0.94, "Hf": 0.05, "Bi": 0.01}, "lowest_empty_state_shares": {"Si": 0.01, "O": 0.42, "Hf": 0.06, "Bi": 0.5}, "threshold_shift_V": -0.817, "largest_force_left_eV_per_angstrom": 0.071, "dopants": {"Bi": {"effective_coordination_number": 3.59, "oxygen_bond_angstrom": 2.192, "share_of_its_oxygens_on_Si": 0.5, "share_of_its_oxygens_on_Hf": 0.3}}, "Si_O_Si_bridges": 40, "oxygens_on_one_Si": 16, "O_O_bonds": 0}, "structure_from_the_learned_potentials": {"cell_angstrom": [10.5, 10.5, 30.0], "elements": "Si O O O O O Si O O O O O Si Si O Si O O O Si O O O Si O Si Si Si O O Si Si O Si Si Si O O O Si Si O Si O O Si O O O O O Si O Si O O O O Si O Si O Si O O O O O O O O O O O O O O O Hf Hf O O O O O Hf Hf Hf Hf O O O O O O O Hf O Hf Hf O Hf O Hf Hf O O O O O Hf O O O O O O Hf O O O Hf O O Hf Hf O Hf O O Hf O Hf Hf O Hf O O O O O O Hf Hf Bi Bi O Bi O Bi O Bi O Bi O O O O Bi O Bi O O O", "tags": "11011111001111111000010010000111011000100000100000101010101000101110011111122212122121211121221121222221222111211212211212111112221221221112221111111111111111111111", "positions_angstrom": [[0.542, 1.257, 11.812], [1.425, 4.136, 14.804], [5.498, 1.942, 7.949], [5.352, 8.391, 12.144], [7.743, 7.52, 15.898], [3.765, 7.109, 10.368], [2.406, 6.648, 9.613], [5.936, 4.887, 12.38], [8.62, 5.064, 6.849], [3.021, 6.167, 8.155], [0.656, 7.753, 12.342], [4.67, 2.39, 14.143], [4.719, 8.382, 10.66], [9.247, 7.964, 15.448], [9.345, 3.417, 14.694], [9.868, 9.119, 18.0], [7.211, 1.736, 13.126], [2.45, 4.68, 5.946], [6.457, 4.384, 8.178], [3.416, 8.642, 6.41], [3.221, 0.674, 7.589], [8.094, 5.709, 9.492], [1.993, 8.897, 7.206], [6.089, 3.212, 7.126], [9.472, 7.712, 18.655], [8.752, 9.887, 7.471], [2.376, 6.126, 6.64], [6.188, 8.374, 7.961], [5.011, 3.895, 6.123], [3.811, 1.753, 10.052], [0.175, 3.792, 13.838], [3.574, 0.569, 11.125], [9.232, 0.253, 6.171], [6.128, 1.706, 14.352], [8.325, 3.199, 15.978], [0.744, 7.982, 7.732], [3.233, 3.182, 7.941], [9.786, 8.64, 7.643], [1.191, 7.686, 9.26], [7.53, 5.58, 7.965], [8.826, 3.444, 6.75], [0.48, 1.343, 7.789], [0.002, 1.269, 6.229], [3.533, 9.895, 5.379], [1.614, 5.715, 10.705], [3.462, 3.5, 6.342], [7.404, 2.807, 6.279], [4.726, 8.61, 7.343], [8.807, 0.345, 8.79], [3.287, 2.171, 5.435], [9.448, 9.29, 16.438], [3.953, 1.818, 8.49], [1.269, 9.547, 14.365], [2.821, 0.724, 5.982], [0.413, 2.484, 12.857], [9.991, 2.781, 5.822], [4.847, 0.674, 12.101], [9.069, 2.975, 8.292], [1.171, 6.186, 12.226], [6.768, 6.92, 7.543], [9.789, 1.638, 8.849], [0.836, 6.633, 6.802], [0.182, 9.059, 13.231], [7.237, 9.408, 7.297], [3.652, 9.619, 10.426], [10.378, 1.733, 10.376], [6.83, 2.764, 15.397], [3.229, 7.18, 5.729], [1.272, 0.677, 5.468], [3.336, 9.194, 16.824], [0.038, 5.101, 12.793], [5.958, 8.529, 9.577], [9.546, 8.925, 21.014], [9.059, 5.527, 21.03], [8.948, 1.801, 20.847], [10.179, 5.394, 24.571], [2.122, 5.4, 24.611], [7.69, 3.652, 22.803], [2.57, 1.63, 19.246], [0.974, 0.144, 24.191], [0.821, 2.224, 20.033], [10.216, 3.644, 22.614], [2.123, 8.893, 24.611], [6.677, 7.113, 18.625], [4.923, 5.406, 24.552], [10.34, 0.277, 20.563], [3.554, 8.898, 23.076], [9.977, 3.724, 20.469], [2.62, 5.6, 19.253], [6.407, 8.814, 20.724], [4.925, 1.905, 24.554], [1.674, 10.343, 19.98], [10.216, 7.146, 22.615], [4.964, 7.15, 22.594], [1.618, 7.41, 19.821], [6.321, 1.865, 20.599], [8.807, 5.402, 23.099], [4.017, 0.134, 18.977], [8.806, 1.902, 23.098], [0.974, 7.146, 24.193], [7.692, 7.154, 22.803], [6.215, 0.154, 24.186], [4.923, 8.903, 24.55], [2.854, 8.896, 19.042], [0.975, 3.645, 24.193], [2.436, 0.146, 22.793], [4.964, 3.649, 22.598], [2.515, 6.094, 13.106], [2.095, 1.325, 17.248], [3.728, 5.377, 20.933], [6.216, 3.653, 24.186], [6.127, 3.227, 18.482], [9.435, 10.483, 18.773], [7.363, 5.403, 24.615], [3.734, 1.881, 20.972], [2.438, 3.649, 22.796], [10.179, 8.902, 24.57], [1.786, 10.148, 16.286], [6.66, 0.094, 18.685], [2.125, 1.895, 24.61], [1.012, 9.114, 17.805], [6.216, 7.153, 24.183], [4.227, 4.985, 14.777], [5.927, 0.14, 14.836], [5.378, 7.168, 20.449], [7.109, 5.086, 18.354], [5.231, 7.719, 15.181], [3.555, 1.898, 23.079], [7.366, 1.905, 24.62], [7.688, 0.155, 22.804], [5.081, 3.486, 20.423], [7.363, 8.905, 24.616], [3.554, 5.401, 23.078], [5.41, 0.006, 20.466], [2.435, 7.149, 22.791], [8.806, 8.904, 23.097], [8.11, 4.68, 16.6], [3.492, 3.546, 19.035], [5.588, 5.323, 16.931], [4.963, 0.152, 22.597], [10.183, 1.895, 24.567], [10.214, 0.142, 22.611], [10.215, 7.09, 20.431], [7.696, 1.786, 18.908], [7.714, 4.458, 11.228], [4.215, 3.701, 16.679], [3.86, 8.856, 20.894], [2.026, 6.157, 15.356], [10.39, 6.859, 15.572], [4.52, 9.263, 13.955], [2.128, 0.885, 11.748], [6.337, 5.887, 14.951], [10.331, 10.363, 12.274], [6.27, 8.67, 17.231], [4.012, 7.188, 18.884], [7.032, 2.645, 10.443], [6.194, 5.226, 20.265], [8.544, 3.781, 19.142], [4.047, 4.063, 12.884], [9.28, 8.626, 13.944], [6.931, 0.805, 11.333], [0.76, 5.082, 19.769], [2.663, 5.166, 17.245], [8.61, 2.07, 17.082]]}, "structure_after_r2SCAN": {"cell_angstrom": [10.5, 10.5, 30.0], "elements": "Si O O O O O Si O O O O O Si Si O Si O O O Si O O O Si O Si Si Si O O Si Si O Si Si Si O O O Si Si O Si O O Si O O O O O Si O Si O O O O Si O Si O Si O O O O O O O O O O O O O O O Hf Hf O O O O O Hf Hf Hf Hf O O O O O O O Hf O Hf Hf O Hf O Hf Hf O O O O O Hf O O O O O O Hf O O O Hf O O Hf Hf O Hf O O Hf O Hf Hf O Hf O O O O O O Hf Hf Bi Bi O Bi O Bi O Bi O Bi O O O O Bi O Bi O O O", "tags": "11011111001111111000010010000111011000100000100000101010101000101110011111122212122121211121221121222221222111211212211212111112221221221112221111111111111111111111", "positions_angstrom": [[0.657, 1.265, 11.765], [1.644, 4.135, 14.72], [5.498, 1.942, 7.949], [5.436, 8.396, 12.121], [8.036, 7.447, 15.842], [3.808, 7.152, 10.334], [2.445, 6.679, 9.603], [6.051, 4.852, 12.214], [8.62, 5.064, 6.849], [3.021, 6.167, 8.155], [0.849, 7.796, 12.288], [4.894, 2.407, 14.128], [4.79, 8.394, 10.653], [9.527, 7.926, 15.402], [9.561, 3.353, 14.542], [10.26, 9.09, 17.928], [7.377, 1.805, 13.007], [2.45, 4.68, 5.946], [6.457, 4.384, 8.178], [3.416, 8.642, 6.41], [3.221, 0.674, 7.589], [8.12, 5.708, 9.475], [1.993, 8.897, 7.206], [6.089, 3.212, 7.126], [9.931, 7.665, 18.579], [8.752, 9.887, 7.471], [2.376, 6.126, 6.64], [6.188, 8.374, 7.961], [5.011, 3.895, 6.123], [3.857, 1.786, 10.052], [0.388, 3.817, 13.752], [3.683, 0.583, 11.112], [9.232, 0.253, 6.171], [6.362, 1.723, 14.282], [8.608, 3.161, 15.86], [0.744, 7.982, 7.732], [3.233, 3.182, 7.941], [9.786, 8.64, 7.643], [1.208, 7.696, 9.258], [7.53, 5.58, 7.965], [8.826, 3.444, 6.75], [0.48, 1.343, 7.789], [0.002, 1.269, 6.229], [3.533, 9.895, 5.379], [1.693, 5.716, 10.681], [3.462, 3.5, 6.342], [7.404, 2.807, 6.279], [4.726, 8.61, 7.343], [8.807, 0.345, 8.79], [3.287, 2.171, 5.435], [9.708, 9.237, 16.41], [3.953, 1.818, 8.49], [1.487, 9.585, 14.289], [2.821, 0.724, 5.982], [0.641, 2.545, 12.738], [9.991, 2.781, 5.822], [4.956, 0.705, 12.078], [9.069, 2.975, 8.292], [1.318, 6.218, 12.204], [6.768, 6.92, 7.543], [9.789, 1.638, 8.849], [0.836, 6.633, 6.802], [0.372, 9.093, 13.191], [7.237, 9.408, 7.297], [3.774, 9.655, 10.38], [10.42, 1.719, 10.357], [7.085, 2.752, 15.338], [3.229, 7.18, 5.729], [1.272, 0.677, 5.468], [3.679, 9.223, 16.622], [0.183, 5.155, 12.779], [6.024, 8.53, 9.57], [10.064, 8.909, 20.901], [9.554, 5.504, 20.911], [9.457, 1.803, 20.742], [10.732, 5.377, 24.454], [2.675, 5.382, 24.494], [8.243, 3.634, 22.686], [3.059, 1.62, 19.142], [1.527, 0.127, 24.074], [1.319, 2.207, 19.925], [10.769, 3.626, 22.497], [2.676, 8.876, 24.494], [7.138, 7.117, 18.518], [5.476, 5.388, 24.435], [10.837, 0.274, 20.452], [4.107, 8.881, 22.959], [10.466, 3.711, 20.346], [3.108, 5.604, 19.154], [6.894, 8.817, 20.603], [5.478, 1.888, 24.437], [2.169, 10.334, 19.874], [10.769, 7.128, 22.498], [5.518, 7.133, 22.477], [2.105, 7.403, 19.69], [6.832, 1.852, 20.481], [9.36, 5.384, 22.982], [4.499, 0.104, 18.824], [9.359, 1.884, 22.981], [1.527, 7.129, 24.076], [8.245, 7.136, 22.686], [6.768, 0.136, 24.069], [5.476, 8.886, 24.433], [3.303, 8.895, 18.909], [1.528, 3.628, 24.076], [2.989, 0.128, 22.676], [5.516, 3.632, 22.481], [2.683, 6.088, 13.046], [2.522, 1.336, 17.166], [4.247, 5.378, 20.81], [6.769, 3.635, 24.069], [6.601, 3.236, 18.384], [9.882, 10.48, 18.691], [7.916, 5.386, 24.498], [4.267, 1.84, 20.841], [2.991, 3.632, 22.679], [10.732, 8.884, 24.453], [2.124, 10.197, 16.18], [7.136, 0.079, 18.566], [2.678, 1.878, 24.493], [1.397, 9.127, 17.686], [6.769, 7.136, 24.066], [4.485, 5.014, 14.694], [6.211, 0.151, 14.738], [5.867, 7.171, 20.329], [7.578, 5.08, 18.237], [5.566, 7.736, 15.092], [4.108, 1.881, 22.962], [7.919, 1.888, 24.504], [8.241, 0.138, 22.687], [5.595, 3.482, 20.306], [7.916, 8.887, 24.499], [4.107, 5.383, 22.961], [5.884, 0.003, 20.346], [2.988, 7.131, 22.674], [9.359, 8.887, 22.98], [8.474, 4.654, 16.459], [3.976, 3.544, 18.936], [5.979, 5.326, 16.834], [5.516, 0.134, 22.48], [10.736, 1.878, 24.45], [10.767, 0.124, 22.494], [10.719, 7.062, 20.333], [8.175, 1.767, 18.808], [7.831, 4.374, 11.157], [4.602, 3.694, 16.592], [4.354, 8.843, 20.758], [2.3, 6.133, 15.297], [10.68, 6.837, 15.486], [4.733, 9.28, 13.985], [2.222, 0.834, 11.714], [6.616, 5.9, 14.844], [10.436, 10.39, 12.261], [6.65, 8.671, 17.159], [4.49, 7.206, 18.736], [7.149, 2.566, 10.339], [6.697, 5.221, 20.155], [9.052, 3.772, 18.987], [4.207, 4.043, 12.838], [9.497, 8.62, 13.919], [7.036, 0.761, 11.282], [1.272, 5.074, 19.708], [3.038, 5.138, 17.16], [8.963, 2.025, 16.929]]}, "run_times": ["melt and quench of 2 cells with the learned potential PET-MAD, 64 runs (164 atoms): 2,056 to 6,137 s each on 4 vCPUs (AMD EPYC, Intel Xeon).", "r²SCAN relaxation, 128 runs (164 atoms): 102 to 1,683 s each on 16 vCPUs (AMD EPYC, Intel Xeon).", "HSE06 single point, 4 runs (164 atoms): 392 to 1,036 s each on 16 vCPUs (AMD EPYC, Intel Xeon)."]}